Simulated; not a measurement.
{"material": "amorphous SiO₂/largely crystalline HfO₂ with an oxide layer of 75% Sr and 25% V", "family": "dipole layers between amorphous silica and largely crystalline hafnia", "design": {"dopant": "V", "codopant": "Sr", "share": 75}, "added_cations_1e14_per_cm2": {"Sr": 5.44, "V": 1.81}, "method": "Learned potentials made this structure. NEP89 quenched the two films, and PET-MAD relaxed them, and then, with every mass set to 25 u, melted the middle of the stack at 5000 K, held it at 3200 K for 4.5 ps, cooled it to 1400 K in 9 ps and then to 100 K, and relaxed it. r²SCAN at 500 eV (PAW, Γ point, dipole correction) then relaxed it for up to 12 steps, towards 0.12 eV/Å. Atoms tagged 0 stayed where the potentials put them, and those tagged 2 moved as one body. The undoped stacks' and crystalline oxides' values were calculated beforehand in the DFT code, with the same PAW files. A threshold shift is the vacuum step of a blank, which is the same stack with a layer of HfO₂, less this stack's.", "check_against_measurements": "This method missed its check: for six elements, differences between mean shifts were 0.32 V off, where 0.25 was allowed and predicting no change gives 0.44. That supports a large change's direction, and not its size. The other quantities are unchecked. Measured with Sr alone, in other stacks: the most negative of five caps of unknown dose (Kirsch et al., Applied Physics Letters, 2008), whose shifts were 0.25 to 0.6 V in size (Sivasubramani et al., VLSI Symposium 2007). No measured shift was compared for V.", "limits": "There is no silicon channel, gate metal or fixed charge, and the layer was put at the interface by hand. The potentials have no explicit long-range electrostatics. PET-MAD's energies favour large dipoles more than r²SCAN's do, so it probably exaggerates differences between layers. The slab's free faces can set its gap. The melt's height is fixed by an assumed volume for each oxide, which the added thickness mostly repeats.", "note": "This is one small glass. Its step scatters from glass to glass by 0.6 to 1.2 V, depending on the layer, so only the mean of many is a prediction. A state's shares are as the DFT code divides it among the atoms, and another division would give other shares.", "zero_of_the_shifts": "The blank only adds HfO₂ to HfO₂, which should shift nothing, yet its vacuum step lies 0.26 ± 0.05 V from that of the stack with no layer, for an unknown cause. So the zero of these shifts is unsure by about that much, and those from the blank were mostly more negative than the measured ones.", "threshold_shift_of_all_cells_V": {"mean": -0.966, "standard_error": 0.083, "cells": 128, "mean_from_the_stack_with_no_layer": -0.702}, "r2SCAN": {"vacuum_step_hafnia_less_silica_eV": -0.435, "slab_gap_eV": 2.793, "highest_filled_state_shares": {"O": 0.93, "Si": 0.0, "Hf": 0.04, "V": 0.0, "Sr": 0.03}, "lowest_empty_state_shares": {"O": 0.24, "Si": 0.0, "Hf": 0.02, "V": 0.73, "Sr": 0.01}, "threshold_shift_V": -1.09, "largest_force_left_eV_per_angstrom": 0.094, "dopants": {"Sr": {"effective_coordination_number": 4.91, "oxygen_bond_angstrom": 2.494, "share_of_its_oxygens_on_Si": 0.52, "share_of_its_oxygens_on_Hf": 0.48}, "V": {"effective_coordination_number": 3.87, "oxygen_bond_angstrom": 1.741, "share_of_its_oxygens_on_Si": 0.0, "share_of_its_oxygens_on_Hf": 0.67}}, "Si_O_Si_bridges": 44, "oxygens_on_one_Si": 8, "O_O_bonds": 0}, "structure_from_the_learned_potentials": {"cell_angstrom": [10.5, 10.5, 29.0], "elements": "O Si Si O O O Si O O O O Si O Si Si O Si Si O O O Si Si O O O O O O O O O Si O O O Si Si O O O Si O O O O Si O Si O Si O O O O Si O O Si Si O O Si Si O O Si O Si O O O Hf O O Hf O O Hf O O O Hf Hf Hf O O Hf O O Hf O O Hf O O O Hf O O O O O O Hf Hf O O O O O O O O O O O Hf Hf O O O O O O Hf Hf O O Hf O O Hf Hf Hf O O O O Hf O Hf Hf Hf O O O O V Sr O Sr Sr O O Sr Sr V O Sr O O O", "tags": "1101111001111010111110111011011110010100000000110000011001111100100100001221221122211221221112221111111221112112122212211121221222112222211112211111111111111111111", "positions_angstrom": [[10.243, 1.108, 10.037], [1.528, 7.823, 9.276], [0.545, 3.571, 8.707], [0.54, 2.365, 12.231], [1.574, 2.755, 9.61], [8.629, 2.613, 11.428], [5.165, 2.362, 11.667], [4.433, 6.752, 5.12], [5.133, 9.379, 5.616], [9.184, 9.459, 10.689], [4.861, 5.49, 9.367], [9.733, 5.913, 10.417], [8.99, 2.809, 14.056], [8.955, 9.348, 6.757], [5.272, 9.855, 12.011], [5.259, 4.156, 5.176], [1.335, 5.109, 16.435], [9.746, 9.49, 12.241], [0.939, 9.445, 12.312], [5.267, 1.945, 10.061], [10.331, 4.569, 9.78], [8.358, 6.497, 8.01], [2.312, 9.793, 11.494], [6.36, 3.539, 12.038], [3.923, 2.874, 12.498], [4.256, 7.725, 7.557], [8.645, 6.685, 9.551], [0.284, 5.915, 15.507], [6.817, 6.023, 7.934], [5.638, 0.941, 12.441], [9.365, 8.283, 13.203], [6.15, 8.834, 12.799], [5.888, 0.56, 9.354], [9.848, 2.943, 7.733], [9.446, 10.3, 7.971], [3.654, 9.528, 12.331], [4.066, 5.213, 5.554], [1.023, 1.774, 10.767], [5.896, 3.523, 7.586], [5.955, 1.586, 5.661], [10.474, 4.151, 5.443], [6.244, 3.152, 6.04], [1.408, 8.662, 7.794], [2.59, 8.597, 5.553], [10.284, 9.016, 5.831], [8.441, 7.936, 7.33], [7.736, 3.932, 11.219], [9.323, 0.447, 12.897], [6.064, 0.06, 6.274], [7.864, 3.404, 5.854], [1.165, 8.214, 6.26], [2.559, 4.74, 5.106], [1.379, 4.453, 7.61], [7.526, 0.668, 9.449], [2.278, 0.832, 11.059], [1.242, 4.994, 6.058], [0.971, 6.608, 6.089], [2.477, 6.54, 9.084], [9.456, 2.086, 12.736], [9.056, 0.124, 9.523], [5.394, 9.87, 10.355], [7.228, 4.17, 9.709], [9.262, 3.897, 6.518], [3.867, 6.323, 8.347], [2.286, 8.905, 10.165], [5.434, 0.229, 7.774], [4.122, 8.143, 5.959], [0.416, 7.09, 10.342], [6.134, 4.733, 8.648], [9.126, 5.378, 7.16], [7.634, 10.082, 6.117], [3.843, 5.244, 7.153], [5.609, 10.096, 19.745], [5.565, 7.642, 22.077], [5.564, 10.365, 21.884], [0.28, 2.387, 18.382], [9.064, 7.641, 22.076], [7.316, 5.155, 23.838], [7.398, 7.639, 18.014], [7.33, 2.332, 16.513], [9.067, 10.365, 21.884], [0.314, 2.715, 23.888], [9.064, 3.862, 23.465], [8.985, 4.92, 19.741], [7.351, 2.239, 18.471], [3.813, 5.156, 23.838], [9.062, 2.391, 22.076], [3.891, 2.053, 18.154], [3.814, 7.964, 23.89], [7.314, 2.714, 23.894], [9.06, 10.131, 19.779], [0.215, 3.805, 19.982], [9.068, 6.27, 18.2], [9.066, 9.112, 23.467], [0.315, 7.964, 23.89], [0.315, 10.406, 23.841], [5.015, 3.762, 18.445], [1.933, 4.924, 19.775], [2.006, 8.474, 18.347], [6.062, 4.938, 15.216], [7.347, 6.336, 20.254], [1.428, 5.815, 17.943], [0.452, 1.05, 20.056], [0.313, 5.156, 23.838], [2.065, 3.862, 23.465], [4.732, 4.876, 16.612], [2.321, 3.21, 18.791], [3.862, 9.009, 19.745], [7.314, 10.404, 23.841], [5.636, 0.992, 18.272], [0.65, 9.072, 15.962], [9.066, 5.115, 21.881], [0.747, 3.601, 16.618], [2.065, 10.364, 21.884], [5.565, 5.116, 21.882], [5.565, 2.391, 22.078], [7.314, 0.99, 20.27], [5.565, 3.862, 23.465], [7.314, 6.527, 22.365], [2.794, 5.05, 15.685], [9.062, 3.514, 18.2], [0.331, 6.324, 20.226], [2.065, 2.39, 22.076], [2.466, 0.569, 17.97], [3.814, 2.715, 23.891], [3.814, 1.275, 22.366], [5.72, 5.178, 19.746], [7.315, 7.964, 23.892], [2.064, 5.116, 21.882], [2.065, 9.112, 23.466], [3.781, 5.83, 20.155], [3.791, 1.066, 20.196], [0.314, 6.526, 22.364], [5.565, 9.112, 23.467], [0.313, 1.276, 22.365], [2.064, 7.642, 22.074], [3.814, 10.406, 23.842], [0.298, 8.998, 20.085], [9.242, 8.854, 18.101], [0.228, 7.57, 18.594], [0.446, 1.037, 16.701], [7.314, 1.276, 22.367], [3.814, 6.527, 22.364], [2.101, 10.081, 19.786], [4.156, 2.805, 16.241], [7.343, 9.0, 19.718], [8.982, 1.017, 18.325], [7.586, 8.09, 16.139], [1.701, 10.394, 16.278], [2.347, 2.86, 14.339], [8.716, 5.268, 11.631], [8.895, 10.276, 16.067], [7.229, 7.217, 13.972], [6.206, 5.93, 17.891], [3.399, 9.226, 16.383], [6.102, 2.536, 14.558], [8.783, 4.345, 15.966], [3.802, 8.332, 17.755], [5.537, 8.723, 18.028], [1.153, 7.664, 14.195], [7.236, 3.786, 19.873], [3.906, 6.757, 17.254], [2.236, 0.492, 14.844]]}, "structure_after_r2SCAN": {"cell_angstrom": [10.5, 10.5, 29.0], "elements": "O Si Si O O O Si O O O O Si O Si Si O Si Si O O O Si Si O O O O O O O O O Si O O O Si Si O O O Si O O O O Si O Si O Si O O O O Si O O Si Si O O Si Si O O Si O Si O O O Hf O O Hf O O Hf O O O Hf Hf Hf O O Hf O O Hf O O Hf O O O Hf O O O O O O Hf Hf O O O O O O O O O O O Hf Hf O O O O O O Hf Hf O O Hf O O Hf Hf Hf O O O O Hf O Hf Hf Hf O O O O V Sr O Sr Sr O O Sr Sr V O Sr O O O", "tags": "1101111001111010111110111011011110010100000000110000011001111100100100001221221122211221221112221111111221112112122212211121221222112222211112211111111111111111111", "positions_angstrom": [[10.36, 1.089, 9.972], [1.548, 7.806, 9.261], [0.545, 3.571, 8.707], [0.721, 2.324, 12.109], [1.652, 2.768, 9.513], [8.75, 2.634, 11.318], [5.166, 2.451, 11.546], [4.433, 6.752, 5.12], [5.133, 9.379, 5.616], [9.216, 9.498, 10.654], [4.865, 5.497, 9.366], [9.768, 5.923, 10.414], [9.232, 2.953, 13.875], [8.955, 9.348, 6.757], [5.336, 9.938, 11.994], [5.259, 4.156, 5.176], [1.906, 5.155, 16.149], [9.854, 9.555, 12.167], [1.036, 9.584, 12.172], [5.338, 2.001, 9.96], [10.372, 4.576, 9.79], [8.358, 6.497, 8.01], [2.445, 9.809, 11.384], [6.442, 3.518, 11.979], [3.865, 3.077, 12.135], [4.256, 7.725, 7.557], [8.694, 6.697, 9.535], [0.817, 5.943, 15.254], [6.817, 6.023, 7.934], [5.551, 1.049, 12.383], [9.551, 8.323, 13.117], [6.3, 9.007, 12.789], [5.938, 0.599, 9.326], [9.848, 2.943, 7.733], [9.446, 10.3, 7.971], [3.742, 9.48, 12.262], [4.066, 5.213, 5.554], [1.184, 1.742, 10.651], [5.896, 3.523, 7.586], [5.955, 1.586, 5.661], [10.474, 4.151, 5.443], [6.244, 3.152, 6.04], [1.408, 8.662, 7.794], [2.59, 8.597, 5.553], [10.284, 9.016, 5.831], [8.441, 7.936, 7.33], [7.805, 3.932, 11.178], [9.431, 0.507, 12.845], [6.064, 0.06, 6.274], [7.864, 3.404, 5.854], [1.165, 8.214, 6.26], [2.559, 4.74, 5.106], [1.379, 4.453, 7.61], [7.576, 0.723, 9.417], [2.466, 0.809, 10.84], [1.242, 4.994, 6.058], [0.971, 6.608, 6.089], [2.45, 6.497, 9.04], [9.641, 2.139, 12.606], [9.098, 0.167, 9.505], [5.46, 9.922, 10.338], [7.274, 4.202, 9.68], [9.262, 3.897, 6.518], [3.867, 6.323, 8.347], [2.402, 8.822, 10.13], [5.434, 0.229, 7.774], [4.122, 8.143, 5.959], [0.454, 7.099, 10.368], [6.134, 4.733, 8.648], [9.126, 5.378, 7.16], [7.634, 10.082, 6.117], [3.843, 5.244, 7.153], [6.252, 10.074, 19.425], [6.207, 7.598, 21.751], [6.205, 10.321, 21.558], [0.975, 2.344, 18.04], [9.706, 7.598, 21.75], [7.958, 5.112, 23.512], [8.03, 7.579, 17.785], [7.836, 2.453, 16.283], [9.709, 10.321, 21.558], [0.956, 2.671, 23.562], [9.706, 3.819, 23.139], [9.635, 4.858, 19.433], [8.027, 2.199, 18.187], [4.455, 5.112, 23.513], [9.704, 2.347, 21.75], [4.507, 2.031, 17.847], [4.455, 7.92, 23.565], [7.956, 2.67, 23.568], [9.71, 10.106, 19.452], [0.876, 3.764, 19.636], [9.71, 6.209, 17.893], [9.708, 9.068, 23.141], [0.957, 7.92, 23.564], [0.957, 10.362, 23.515], [5.556, 3.755, 18.165], [2.578, 4.912, 19.466], [2.597, 8.533, 17.966], [6.53, 4.951, 14.909], [7.983, 6.303, 19.912], [2.08, 5.844, 17.642], [1.042, 1.023, 19.768], [0.955, 5.112, 23.513], [2.707, 3.818, 23.139], [5.252, 4.895, 16.327], [2.963, 3.229, 18.467], [4.462, 9.016, 19.367], [7.956, 10.361, 23.515], [6.264, 0.969, 17.96], [1.353, 9.095, 15.479], [9.708, 5.072, 21.555], [1.331, 3.648, 16.342], [2.707, 10.321, 21.558], [6.207, 5.072, 21.556], [6.207, 2.347, 21.752], [7.974, 0.944, 19.942], [6.207, 3.818, 23.14], [7.956, 6.483, 22.039], [3.339, 5.076, 15.373], [9.712, 3.448, 17.917], [0.969, 6.282, 19.914], [2.707, 2.346, 21.75], [2.84, 0.73, 17.685], [4.456, 2.671, 23.565], [4.456, 1.232, 22.041], [6.344, 5.136, 19.431], [7.957, 7.92, 23.566], [2.705, 5.072, 21.556], [2.706, 9.068, 23.14], [4.418, 5.844, 19.83], [4.415, 1.033, 19.858], [0.955, 6.482, 22.038], [6.207, 9.068, 23.141], [0.955, 1.232, 22.04], [2.706, 7.598, 21.748], [4.456, 10.362, 23.516], [0.934, 8.96, 19.788], [9.889, 8.799, 17.784], [0.872, 7.543, 18.301], [1.046, 1.101, 16.109], [7.955, 1.232, 22.041], [4.456, 6.483, 22.038], [2.689, 10.09, 19.454], [4.667, 2.81, 15.959], [7.994, 8.973, 19.429], [9.651, 0.946, 17.938], [8.168, 7.992, 15.899], [2.338, 10.446, 15.87], [2.652, 2.86, 14.208], [8.761, 5.285, 11.615], [9.533, 10.118, 15.729], [7.365, 7.241, 13.834], [6.805, 5.891, 17.578], [4.141, 9.502, 16.22], [6.576, 2.449, 14.396], [9.225, 4.491, 15.792], [4.442, 8.395, 17.452], [6.19, 8.681, 17.774], [1.448, 7.56, 13.751], [7.86, 3.751, 19.552], [4.531, 6.86, 16.791], [2.997, 0.518, 14.482]]}, "run_times": ["melt and quench of 2 cells with the learned potential PET-MAD, 64 runs (163 atoms): 2,560 to 5,248 s each on 4 vCPUs (AMD EPYC, Intel Xeon).", "r²SCAN relaxation, 128 runs (163 atoms): 107 to 1,574 s each on 16 vCPUs (AMD EPYC, Intel Xeon).", "HSE06 single point, 4 runs (163 atoms): 439 to 1,027 s each on 16 vCPUs (AMD EPYC, Intel Xeon)."]}